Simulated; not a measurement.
{"formula": "Ba2ScSbO6", "space_group": "Fm-3m", "property": "Seebeck coefficient against doping and temperature", "of": {"carriers": "holes"}, "method": {"name": "Boltzmann equation at a constant relaxation time, on r²SCAN's bands with spin–orbit coupling", "program": "The DFT code and BoltzTraP2 26.3.1"}, "notes": ["BoltzTraP2 interpolated the bands from 68 k-points that symmetry leaves distinct, and misses further points near the edges by about 1 meV.", "Each mass is that of one parabolic band with as many holes and the same conductivity or Seebeck coefficient.", "While one sign of carrier conducts, the coefficient depends on how the relaxation time changes with energy, and not on its length. The second set of values has scattering in proportion to the density of states, which in doped crystals missed measurements by more, nearly always falling short, and sometimes had the wrong sign.", "Doping only moves the Fermi level in the static crystal's bands, which is crude at 10²¹ per cm³. Phonon drag and polarons are left out, and whether the crystal can be so doped or so heated isn't calculated.", "The remaining notes are on the crystal's structure and ground state.", "The gap in r²SCAN is typically 20 to 30% too narrow, by our tests."], "caution": "Some of these results are doubtful; see the notes after them.", "values": {"net_doping_per_cm3": [1e+18, 1e+19, 1e+20, 1e+21], "seebeck_coefficient_microvolt_per_K": {"300 K": [740, 542, 345, 159], "600 K": [810, 611, 413, 216], "900 K": [844, 645, 447, 249]}, "seebeck_coefficient_with_scattering_by_density_of_states_microvolt_per_K": {"300 K": [680, 482, 290, 134], "600 K": [780, 582, 385, 195], "900 K": [819, 621, 423, 226]}, "conductivity_over_relaxation_time_1e18_per_ohm_m_s": {"300 K": [0.014, 0.14, 1.4, 14], "600 K": [0.013, 0.13, 1.3, 13], "900 K": [0.012, 0.12, 1.2, 11]}, "fermi_level_below_the_valence_band_top_eV": {"300 K": [-0.15, -0.09, -0.03, 0.05], "600 K": [-0.36, -0.24, -0.12, 0.01], "900 K": [-0.59, -0.41, -0.23, -0.04]}, "conductivity_mass_in_electron_masses": {"300 K": [2.0, 2.0, 2.0, 2.1], "600 K": [2.2, 2.2, 2.2, 2.2], "900 K": [2.4, 2.4, 2.4, 2.5]}, "seebeck_mass_in_electron_masses": {"300 K": [6.8, 6.8, 6.8, 6.6], "600 K": [5.8, 5.8, 5.8, 5.5], "900 K": [5.0, 5.0, 5.0, 4.8]}, "highest_power_factor_over_relaxation_time_1e10_W_per_m_K2_s": {"300 K": 34, "600 K": 59, "900 K": 70}, "doping_at_that_power_factor_per_cm3": {"300 K": 1e+21, "600 K": 1e+21, "900 K": 1e+21}, "seebeck_coefficient_at_that_power_factor_microvolt_per_K": {"300 K": 159, "600 K": 216, "900 K": 249}, "gap_of_these_bands_eV": 4.19}, "structure": {"cell": {"a": 8.221}, "sites": [["Ba", "8c", 0.25, 0.25, 0.25], ["Sc", "4a", 0, 0, 0], ["Sb", "4b", 0.5, 0.5, 0.5], ["O", "24e", 0.257, 0, 0]], "relaxed_in": "r²SCAN", "starting_structure": "a calculated one from the Materials Cloud three-dimensional crystals database, as copied in the data set Massive Atomic Diversity"}, "ground_state": {"method": "r²SCAN", "program": "dft", "energy_above_hull_meV_per_atom": 0, "magnetic_order": "none"}, "notes_on_the_results": {"notes": ["The bands have a gap of 4.19 eV, against a gap of 4.19 eV without spin–orbit coupling.", "Within 0.3 eV of their top, the valence bands have maxima at Γ (one valley, shared by 2 bands) and at Γ (one valley, 0.02 eV lower).", "The highest power factor is sought among the dopings of 10¹⁷ to 10²¹ per cm³ that give the coefficient the carriers' own sign, and leave the Fermi level within 0.5 eV of the gap. At 300, 600 and 900 K it is still rising at one of those limits."], "on_the_method": {"known_error": "In our only tests with gaps over 1 eV in r²SCAN, on three oxides and TiCoSb, whose gaps reach 2.2 eV, it fell short of all 14 measured coefficients, typically by a third."}}, "run_times": {"this_property": ["r²SCAN+SOC single point with band energies, 2 runs (10 atoms, 4×4×4 k-mesh): 9 s (bands at 3 k-points) and 15 s (bands at 20 k-points) on 4 vCPUs (AMD EPYC).", "r²SCAN+SOC single point with band energies (10 atoms, 4×4×4 k-mesh, bands at 77 k-points): 19 s on 16 vCPUs (Intel Xeon).", "BoltzTraP2, band interpolation and Boltzmann transport (10 atoms, 13 bands, 68 irreducible k-points): 7 s on 4 vCPUs (Intel Xeon).", "BoltzTraP2, band interpolation and search for valleys (10 atoms, 13 bands, 68 irreducible k-points): 3 s on 4 vCPUs (Intel Xeon).", "Together these used 7.3 vCPU-minutes."]}}